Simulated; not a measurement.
{"formula": "Sb2Te2S", "space_group": "Pnma", "property": "Mössbauer parameters", "of": {"nucleus": "121Sb"}, "method": {"name": "r²SCAN+rVV10", "program": "dft", "known_error": "In our tests its isomer shifts missed 16 measured ones by 0.5 mm/s on average, and its quadrupole couplings missed 83 measured ones of various elements, three of them Sb's, by 10% in the median."}, "notes": ["The parameters are for atoms at rest. Velocities are for the γ ray of 37.13 keV. The coupling is eQVzz, for the ground level's tabulated quadrupole moment Q of −543 mb (Stone, IAEA, INDC(NDS)-0833, 2021). A site's number counts its element's sites in the structure's order.", "The isomer shift is against InSb, from the density at the nucleus by a straight line that is fitted to the measured shifts of 16 sites. In our tests that line put InSb itself at +0.47 mm/s, and not at zero. How well it ranks similar crystals hasn't been tested.", "Spin–orbit coupling is left out, which can move the gradients at and beside Sb and Te. In our tests it moved some heavy elements' by next to nothing, and Bi's in Bi₂Se₃ by over half.", "Where the asymmetry is near 1, the signs and Vzz's axis say little.", "The remaining notes are on the crystal's structure and ground state.", "Without spin–orbit coupling, a narrow gap in r²SCAN+rVV10 of a compound of Sb, Te, Hg or Tl can be too wide as well as too narrow."], "caution": "The crystal's structure or ground state is in some doubt; see the notes after the results.", "values": {"sites": {"Sb1": {"isomer_shift_mm_per_s": -5.36, "quadrupole_coupling_mm_per_s": -4.37, "Vzz_1e21_V_per_m2": 9.97, "asymmetry": 0.85, "Vzz_axis": "along a"}, "Sb2": {"isomer_shift_mm_per_s": -4.86, "quadrupole_coupling_mm_per_s": 3.66, "Vzz_1e21_V_per_m2": -8.35, "asymmetry": 0.13, "Vzz_axis": "at 40° to its shortest bond (to S)"}}, "mean_isomer_shift_mm_per_s": -5.11}, "structure": {"cell": {"a": 9.621, "b": 6.054, "c": 10.923}, "sites": [["Sb", "4c", 0.0629, 0.25, 0.2275], ["Sb", "4c", 0.174, 0.25, 0.5832], ["Te", "4c", 0.3692, 0.25, 0.0688], ["Te", "4c", 0.4574, 0.25, 0.6632], ["S", "4c", 0.2623, 0.25, 0.3717]], "relaxed_in": "r²SCAN+rVV10", "starting_structure": "a calculated one from the Alexandria database"}, "ground_state": {"method": "r²SCAN+rVV10", "program": "dft", "energy_above_hull_meV_per_atom": 69, "magnetic_order": "none"}, "notes_on_the_results": {"notes": ["By Löwdin's projections, Sb1's valence shell holds 1.87 s and 2.64 p electrons, of which the p orbital along the axis of Vzz holds 0.78 electrons, and the two across it 0.93 each on average; Sb2's valence shell holds 1.85 s and 2.69 p electrons, of which the p orbital along the axis of Vzz holds 0.92 electrons, and the two across it 0.89 each on average. These counts move charge from anions to cations, so they compare only between sites with like neighbours, and to about 0.03 electron. In our tests an imbalance of under 0.2 electron followed the gradient poorly. In a few test crystals an s electron was worth about −19 mm/s of shift, and a p electron +1.", "The remaining notes are on the crystal's structure and ground state.", "Another structure of this formula, one built by analogy with a form of Sb₂Te₂Se, in space group R-3m, whose strongest bonds, judged by their lengths, form layers, lies 67 meV per atom below the crystal.", "The ground state's band edges weren't searched for again with spin–orbit coupling, so its gap with that may be too wide."]}, "run_times": {"this_property": ["r²SCAN+rVV10 single point with electric field gradients (20 atoms, 60 k-points): 18 s on 16 vCPUs (AMD EPYC).", "r²SCAN+rVV10 single point (20 atoms, 60 k-points): 21 s on 16 vCPUs (AMD EPYC).", "Together these used 10 vCPU-minutes."]}}